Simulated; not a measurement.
{"formula": "C8H5F", "space_group": "P2_1", "property": "electric field gradients and quadrupole couplings", "method": {"name": "r²SCAN+rVV10", "program": "dft", "known_error": "In our tests on 74 crystals, 83 quadrupole couplings of various elements lay typically 10% from the measured ones, and within 25% four times in five, though small ones can be far off."}, "notes": ["The gradients are for atoms at rest. Vzz is the tensor's principal value of largest size. A coupling is the size of eQVzz/h, for the isotope's tabulated quadrupole moment Q (Stone, IAEA, INDC(NDS)-0833, 2021). A site's number counts its element's sites in the structure's order.", "Our tests had no ²H. Where water or a CH₃, NH₃ or NH₄ group turns, a measured coupling is an average, and can be far smaller.", "The remaining notes are on the crystal's structure and ground state.", "In a crystal of molecules, the gap in r²SCAN+rVV10 was typically 35 to 45% narrower than by G₀W₀ in our tests."], "caution": "Some of these results are doubtful; see the notes after them.", "structure": {"cell": {"a": 3.766, "b": 5.793, "c": 13.428, "beta": 97.89}, "sites": [["C", "2a", 0.0417, 0, 0.1897], ["C", "2a", 0.0591, 0.0548, 0.2921], ["C", "2a", 0.0772, 0.7662, 0.6794], ["C", "2a", 0.1101, 0.6593, 0.8798], ["C", "2a", 0.2179, 0.8972, 0.3661], ["C", "2a", 0.2299, 0.9203, 0.752], ["C", "2a", 0.2484, 0.8685, 0.8536], ["C", "2a", 0.3547, 0.7622, 0.4284], ["H", "2a", 0.0617, 0.8086, 0.6004], ["H", "2a", 0.1464, 0.8387, 0.1651], ["H", "2a", 0.3358, 0.0825, 0.7287], ["H", "2a", 0.3664, 0.9856, 0.9117], ["H", "2a", 0.4743, 0.6393, 0.4822], ["F", "2a", 0.1235, 0.6082, 0.9785]], "relaxed_in": "r²SCAN+rVV10", "starting_structure": "a measured one from the Crystallography Open Database"}, "values": {"sites": {"C1": {"Vzz_1e21_V_per_m2": 1.98, "asymmetry": 0.05}, "C2": {"Vzz_1e21_V_per_m2": -1.89, "asymmetry": 0.99}, "C3": {"Vzz_1e21_V_per_m2": 2.51, "asymmetry": 0.26}, "C4": {"Vzz_1e21_V_per_m2": -4.46, "asymmetry": 0.83}, "C5": {"Vzz_1e21_V_per_m2": -2.55, "asymmetry": 0.06}, "C6": {"Vzz_1e21_V_per_m2": 3.19, "asymmetry": 0.07}, "C7": {"Vzz_1e21_V_per_m2": 2.45, "asymmetry": 0.24}, "C8": {"Vzz_1e21_V_per_m2": -2.48, "asymmetry": 0.07}, "H1": {"Vzz_1e21_V_per_m2": 2.87, "asymmetry": 0.07, "Vzz_axis": "towards a neighbouring C", "isotope": "2H", "quadrupole_coupling_size_MHz": 0.198, "highest_NQR_line_MHz": 0.152}, "H2": {"Vzz_1e21_V_per_m2": 2.89, "asymmetry": 0.07, "Vzz_axis": "towards a neighbouring C", "isotope": "2H", "quadrupole_coupling_size_MHz": 0.2, "highest_NQR_line_MHz": 0.153}, "H3": {"Vzz_1e21_V_per_m2": 2.85, "asymmetry": 0.06, "Vzz_axis": "towards a neighbouring C", "isotope": "2H", "quadrupole_coupling_size_MHz": 0.197, "highest_NQR_line_MHz": 0.15}, "H4": {"Vzz_1e21_V_per_m2": 2.88, "asymmetry": 0.07, "Vzz_axis": "towards a neighbouring C", "isotope": "2H", "quadrupole_coupling_size_MHz": 0.199, "highest_NQR_line_MHz": 0.153}, "H5": {"Vzz_1e21_V_per_m2": 3.06, "asymmetry": 0.01, "Vzz_axis": "towards a neighbouring C", "isotope": "2H", "quadrupole_coupling_size_MHz": 0.212, "highest_NQR_line_MHz": 0.159}, "F": {"Vzz_1e21_V_per_m2": 27.3, "asymmetry": 0.18}}}, "ground_state": {"method": "r²SCAN+rVV10", "program": "dft", "energy_above_hull_meV_per_atom": 353, "magnetic_order": "none"}, "notes_on_the_results": {"notes": ["Where the asymmetry is near 1, Vzz's sign and axis say little.", "The remaining notes are on the crystal's structure and ground state.", "Its volume ends 5% smaller than in the measured structure from which it began. The calculation leaves out thermal and zero-point expansion."]}, "run_times": {"this_property": ["r²SCAN+rVV10 single point with electric field gradients (28 atoms, 150 k-points): 7 s on 16 vCPUs (AMD EPYC)."]}}